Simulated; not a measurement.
{"formula": "InSn2Sb", "space_group": "I-42d", "property": "surface energy and work function", "of": {"face": "(0 0 1)", "terminations": ["InSb, with 2 Sn at 1.64 Å beneath it as cut", "2 Sn, with InSb at 1.64 Å beneath it as cut"]}, "method": {"name": "r²SCAN+rVV10 on a slab", "program": "dft", "known_error": "In our r²SCAN tests, work functions were 0.2 eV too low on average and up to 0.7 (37 faces of 16 crystals), and five elements' mean surface energies within 21% of measurement; compounds' are untested."}, "notes": ["The surface stress is rough: in our test on one face of a metal, it went from 0.8 to 1.9 N/m with the mesh and the thickness.", "The cut breaks 4.7 In–Sn (2.81 Å) and 4.7 Sn–Sb (2.87 Å) bonds per nm², for the two new faces together.", "The slab's two sides differ, so its energy and stress are their means, and any pair of numbers is in the order of the terminations.", "The slab is bare and stoichiometric. A learned potential (PET-OMat) chose its cut and starting positions, from which r²SCAN+rVV10 relaxed it, with its middle held. A reconstruction may have been missed, and no other thickness was tried.", "The values leave out spin–orbit coupling."], "caution": "Some of these results are doubtful; see the notes after them.", "structure": {"cell": {"a": 6.555, "c": 13.112}, "sites": [["In", "4a", 0, 0, 0], ["Sn", "8d", 0.2428, 0.25, 0.125], ["Sb", "4b", 0, 0, 0.5]], "relaxed_in": "r²SCAN+rVV10", "starting_structure": "a calculated one from the Alexandria database", "slab": {"atoms": 16, "thickness_A": 13.1, "surface_cell": {"a": 6.56, "b": 6.56, "gamma": 90.0}}}, "values": {"mean_surface_energy_J_per_m2": 0.58, "work_function_eV": null, "mean_tensile_surface_stress_averaged_over_directions_N_per_m": 0.7, "outer_atoms_move_out_from_slab_middle_A": [{"In": -0.57, "Sb": 0.13}, {"Sn": {"least": -0.78, "greatest": 0.23}}]}, "ground_state": {"method": "r²SCAN+rVV10", "program": "dft", "energy_above_hull_meV_per_atom": 114, "magnetic_order": "none"}, "notes_on_the_results": {"notes": ["The crystal has next to no gap, but the slab has one of 0.40 eV, and its Fermi level is taken at the middle of that. So its levels are unreliable, and aren't given as values.", "Relaxing forms new In–Sb bonds of 2.93 Å.", "It moves Sn atoms by up to 1.6 Å, so the values are of a face that has rearranged, and may no longer end as it was cut.", "Another cut of this face gives 0.63 J/m².", "The remaining notes are on the crystal's structure and ground state.", "The ground state's bands, in r²SCAN+rVV10, touch or overlap only slightly, and that functional can close a real gap."]}, "run_times": {"this_property": ["The learned potential PET-OMat, first guess at the structure, which DFT may not use (8 atoms): 9 s on 4 vCPUs (AMD EPYC).", "The learned potential PET-OMat, screening and relaxations of candidate slabs, 3 runs (at most 112 atoms): from 72 s (1 face) to 6.5 min (13 faces) on 16 vCPUs, summing to 9.1 min.", "r²SCAN+rVV10 relaxation in a fixed cell, 3 runs (cell with vacuum): from 67 s (24 atoms, 20 k-points, 8 steps) to 2.2 min (48 atoms, 18 k-points, 7 steps) on 16 vCPUs, summing to 4.5 min.", "r²SCAN+rVV10 relaxation in a fixed cell (32 atoms, 18 k-points, cell with vacuum, 8 steps): 7 s on one H100 GPU.", "r²SCAN+rVV10 single point (24 atoms, 42 k-points, cell with vacuum): 4 s on one H100 GPU.", "r²SCAN+rVV10 single point, 6 runs: from 17 s (8 atoms, 810 k-points) to 2.3 min (48 atoms, 36 k-points, cell with vacuum) on 16 vCPUs, summing to 8.6 min.", "r²SCAN+rVV10 single point (16 atoms, 81 k-points, cell with vacuum): 8.0 min on 4 vCPUs (Intel Xeon Platinum 8259CL).", "r²SCAN+rVV10 single point with band energies, 2 runs (cell with vacuum): 59 s (16 atoms, 81 k-points, bands at 20 k-points) and 97 s (32 atoms, 45 k-points, bands at 17 k-points) on 16 vCPUs (AMD EPYC).", "Together these used 7.2 vCPU-hours and 11 s of an H100.", "These runs were for 4 cuts of its faces together."]}}